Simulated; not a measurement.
{"formula": "Fe13O15", "space_group": "P-1", "property": "relaxed structure and formation energy", "method": {"name": "r²SCAN+U (U = 2.5 eV on Fe)", "program": "dft", "known_error": "On oxides and halides with a U in our tests, it missed measured formation enthalpies by 0.03 eV per atom and volumes by 1% on average. Its competing phases and elements may have used one too. Put on one zero, their energies agreed within 0.13 meV per atom in nine of ten, but about one magnetic run in fifty ended in another state."}, "notes": ["A learned potential took the relaxation's first steps, and DFT finished it. No distortion of lower symmetry was looked for, except any that an order of spins or orbitals brings, so the crystal may be unstable against one.", "The hull is built from a list of measured and predicted phases of these elements, in the same method. Most of those were relaxed by a learned potential and then loosely by DFT, which in a few left the potential's cell as it was.", "The energies of the metals with a U, and of O₂, F₂ and Cl₂, each have a shift that is fitted to measured formation enthalpies.", "A label such as Fe1 counts that element's sites, in the structure's order.", "The formation energy is relative to Fe's fitted energy and O₂'s fitted energy.", "Its gap is called direct or indirect in the zone of the magnetic cell, which is twice as large as the crystal's primitive cell and folds its bands.", "In our tests on oxides, the gap in r²SCAN with a U missed measured ones by 0.5 eV on average, and was about as often too wide as too narrow.", "r²SCAN+U can choose the wrong magnetic order, or give one to a crystal that really has none."], "caution": "Some of these results are doubtful; see the notes after them.", "structure": {"cell": {"a": 5.225, "b": 6.834, "c": 9.097, "alpha": 72.24, "beta": 72.92, "gamma": 82.66}, "sites": [["Fe", "1a", 0, 0, 0], ["Fe", "2i", 0.1073, 0.771, 0.4734], ["Fe", "2i", 0.2107, 0.2015, 0.2039], ["Fe", "2i", 0.2467, 0.6042, 0.9423], ["Fe", "2i", 0.3257, 0.012, 0.6663], ["Fe", "2i", 0.4085, 0.4069, 0.3966], ["Fe", "2i", 0.4651, 0.7867, 0.1414], ["O", "1g", 0, 0.5, 0.5], ["O", "2i", 0.0979, 0.909, 0.2399], ["O", "2i", 0.1361, 0.2811, 0.9864], ["O", "2i", 0.1789, 0.7352, 0.691], ["O", "2i", 0.252, 0.103, 0.4307], ["O", "2i", 0.3739, 0.4729, 0.1688], ["O", "2i", 0.4066, 0.9023, 0.8983], ["O", "2i", 0.4983, 0.2875, 0.6132]], "relaxed_in": "r²SCAN+U (U = 2.5 eV on Fe)", "before_relaxation": {"source": "a calculated one from the Materials Project", "space_group": "P-1", "cell": {"a": 5.304, "b": 6.884, "c": 9.067, "alpha": 72.64, "beta": 74.06, "gamma": 83.69}, "sites": [["Fe", "1a", 0, 0, 0], ["Fe", "2i", 0.1173, 0.7743, 0.4753], ["Fe", "2i", 0.1971, 0.21, 0.2058], ["Fe", "2i", 0.2525, 0.5983, 0.9382], ["Fe", "2i", 0.318, 0.0187, 0.6706], ["Fe", "2i", 0.3923, 0.4133, 0.4009], ["Fe", "2i", 0.4604, 0.7931, 0.1374], ["O", "1g", 0, 0.5, 0.5], ["O", "2i", 0.0717, 0.9251, 0.2353], ["O", "2i", 0.1516, 0.2825, 0.9848], ["O", "2i", 0.1984, 0.7333, 0.7053], ["O", "2i", 0.2792, 0.0953, 0.4329], ["O", "2i", 0.3493, 0.4877, 0.1638], ["O", "2i", 0.4124, 0.9095, 0.8896], ["O", "2i", 0.4797, 0.2831, 0.6292]]}}, "values": {"formation_energy_eV_per_atom": -1.496, "energy_above_hull_meV_per_atom": 51, "band_gap_eV": 1.49, "gap_is_direct": true, "least_direct_gap_eV": 1.49, "density_g_per_cm3": 5.43, "volume_Å3_per_atom": 10.55, "magnetic_order": "antiferromagnetic", "kind_of_order_is_decided_in_this_method": true, "net_moment_μB_per_formula_unit": 0.0, "dimensions_of_bonding": 3, "is_polar": false, "nearest_neighbours_Å": {"Fe–O": 1.93}, "neighbours": {"Fe1": "6 O (2 at 2.09, 2 at 2.16 and 2 at 2.27 Å) [FeO₆ octahedron, angles 81 to 99°]", "Fe2": "6 O (5 at 1.93 to 2.06 and 1 at 2.37 Å) [FeO₆ octahedron, uneven bonds, angles 79 to 101°]", "Fe3": "6 O at 2.03 to 2.08 Å [FeO₆ octahedron, angles 85 to 100°]", "Fe4 and Fe7": "6 O at 2.03 to 2.30 Å and 1 Fe at 2.87 to 2.89 Å [FeO₆ octahedron, uneven bonds, angles 83 to 105°]", "Fe5": "6 O at 2.05 to 2.26 Å [FeO₆ octahedron, uneven bonds, angles 83 to 102°]", "Fe6": "6 O at 2.04 to 2.27 Å and 7 Fe at 2.87 to 3.06 Å [FeO₆ octahedron, uneven bonds, angles 81 to 102°]", "O1": "4 Fe (2 at 1.93 and 2 at 2.16 Å, the nearest two 180° apart)", "O2, O3 and O6": "5 Fe at 2.03 to 2.27 Å", "O4": "5 Fe at 2.03 to 2.30 Å", "O5 and O7": "6 Fe at 2.03 to 2.37 Å", "O8": "5 Fe at 2.01 to 2.19 Å"}, "lowest_mixture_of_other_formulas": [{"formula": "Fe3O4", "space_group": "Imma", "share_of_atoms": 0.938, "formation_energy_eV_per_atom": -1.65, "structure_is_from": "the Materials Project"}, {"formula": "Fe", "share_of_atoms": 0.062}], "energy_above_that_mixture_meV_per_atom": 51}, "notes_on_the_results": {"notes": ["Through its 6 O, each Fe shares edges with 9 to 11 Fe, and corners with 4 to 6 Fe (Fe–O–Fe 164 to 180°).", "No other structure of this formula was found to lie lower.", "The lowest calculated mixture of competing phases rests on the fitted energy of Fe, with which that metal's compounds are usually off by 0.1 eV for each of its atoms, and seldom by over 0.3. Alloys and other metal-rich compounds of Fe are left out in r²SCAN+U, and one of them might lower the mixture.", "Occupations of the d shells' natural orbitals, out of 1 for each spin, with U = 2.5 eV on Fe: Fe1, majority 1.00 × 3, 0.99 × 2 and minority 0.98, 0.14, 0.09, 0.04 × 2; Fe2, majority 1.00 × 3, 0.99 × 2 and minority 0.26, 0.25, 0.14, 0.13, 0.10; Fe3, majority 1.00 × 3, 0.99 × 2 and minority 0.28, 0.27, 0.10 × 2, 0.09; Fe4, majority 1.00 × 3, 0.99 × 2 and minority 0.97, 0.15, 0.08, 0.05, 0.04. Other sites are left out.", "The electrons with a U may settle in several states, and this is the lowest that a search found in this cell."]}, "run_times": {"relaxation_and_ground_state": ["The learned potential PET-OMat, first guess at the structure, which DFT may not use (28 atoms): 12 s on 4 vCPUs (Intel Xeon).", "r²SCAN+U single point, 3 runs (28 atoms, spin-polarised): from 3.2 min (36 k-points) to 20 min (140 k-points) on 4 vCPUs, summing to 34 min.", "r²SCAN+U single point, 50 runs: from 12 s (28 atoms, 72 k-points, light settings) to 4.0 min (28 atoms, 72 k-points, spin-polarised, light settings) on 16 vCPUs, summing to 72 min.", "r²SCAN+U search for the lowest filling of the orbitals (28 atoms, 12 k-points, spin-polarised, light settings): 10 min on 4 vCPUs (Intel Xeon 6975P-C).", "r²SCAN+U search for the lowest filling of the orbitals (56 atoms, 9 k-points, spin-polarised, light settings): 4.4 min on 16 vCPUs (AMD EPYC).", "r²SCAN+U relaxation, 4 runs (spin-polarised): from 2.1 min (28 atoms, 72 k-points, 18 steps) to 5.6 min (56 atoms, 18 k-points, 18 steps) on 16 vCPUs (AMD EPYC), summing to 15 min.", "r²SCAN+U single point, 16 runs (spin-polarised, light settings): from 99 s to 9.7 min (both of those: 28 atoms, 72 k-points) on 16 vCPUs (AMD EPYC), summing to 55 min.", "r²SCAN+U single point with band energies, 3 runs (56 atoms, 72 k-points, spin-polarised): from 98 s (bands at 45 k-points) to 2.9 min (bands at 62 k-points) on 16 vCPUs (AMD EPYC), summing to 7.1 min.", "Together these used 44 vCPU-hours."]}}